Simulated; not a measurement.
{"formula": "Nb4N5", "space_group": "I4/m", "property": "Bader charges", "method": {"name": "r²SCAN, with Bader's analysis of the density", "program": "our DFT code", "known_error": "In our tests on over 100 crystals, our DFT code's and VASP's mean charges of an element differed by 0.01 e in the median, and by about 0.3 e at most, in perchlorates, where our DFT code's match a calculation with all the electrons."}, "notes": ["Sites are numbered by element in the order of the structure's list, and are given only where an element's atoms differ by 0.05 e or more.", "A Bader charge is not an oxidation state: in a salt it's usually smaller, and in an alloy it also counts how the atoms share the space.", "Our own script averages the atoms' charges, and gives any maximum of the density on a bond between two like atoms of a non-metal or metalloid to those atoms.", "Electrons between the atoms, as in an electride, count as an atom's unless the density has a maximum there."], "values": {"mean_charges_e": {"Nb": 2.07, "N": -1.66}, "charges_of_unlike_sites_e": {"N1": -1.58, "N2": -1.68}, "mean_basin_volumes_Å3": {"Nb": 10.4, "N": 11.9}}, "structure": {"cell": {"a": 6.884, "c": 4.275}, "sites": [["Nb", "8h", 0.105, 0.2834, 0], ["N", "2a", 0, 0, 0], ["N", "8h", 0.1922, 0.5929, 0]], "relaxed_in": "r²SCAN", "starting_structure": "a measured one from the Crystallography Open Database"}, "ground_state": {"method": "r²SCAN", "program": "our DFT code", "energy_above_hull_meV_per_atom": 26, "magnetic_order": "none"}, "run_times": {"this_property": ["Our DFT code, r²SCAN single point with Bader charges (9 atoms, 864 k-points): 18 s on 4 vCPUs (Intel Xeon)."]}}